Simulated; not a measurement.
{"formula": "C11H14N4O7", "space_group": "P-1", "property": "orbital make-up of the electronic states", "method": {"name": "r²SCAN+rVV10, with Löwdin's projections of the states", "program": "our DFT code", "known_error": "In our tests on 61 crystals, our DFT code and VASP agreed within 0.05 eV on a centre and 1 point on a share nine times in ten, but another choice of orbitals often changes a share by 10 to 60% of itself, and typically moves a centre by 0.1 eV, or by 0.3 for an early metal's d and 0.7 for a metal's p."}, "notes": ["Our DFT code projects the states on free atoms' orbitals, made orthogonal by Löwdin's method, and our own script averages over energy, so counts and shares are approximate.", "A shell's centre is the mean energy of the middle 80% of its filled states, over all its element's atoms, and its marks are the means around their 10% and 90% points. Its count includes its share of the bonds, so a formally empty shell has one too.", "Energies are from the valence-band top, and states are counted down to −12 eV. A shell may have gaps between its marks, so its centre is a mean and needn't be a level. Weight in a distant band can pull a mark far out, and the centre too.", "The shares of the highest filled and the lowest empty state are means over any states that are degenerate with them. Those within 0.3 eV can differ, since a flatter band nearby can outweigh that state.", "The rest of the states lies in shells that aren't named, such as most elements' outer s, or in no orbital, as between the atoms.", "The remaining notes are on the crystal's structure and ground state.", "In a crystal of molecules, the gap in r²SCAN+rVV10 was typically 35 to 45% narrower than by G₀W₀ in our tests."], "caution": "Some of these results are doubtful; see the notes after them.", "structure": {"cell": {"a": 6.55, "b": 9.177, "c": 11.677, "alpha": 104.35, "beta": 94.38, "gamma": 110.31}, "sites": [["C", "2i", 0.053, 0.2684, 0.0973], ["C", "2i", 0.1289, 0.8649, 0.9997], ["C", "2i", 0.211, 0.6004, 0.8384], ["C", "2i", 0.2129, 0.9057, 0.5183], ["C", "2i", 0.2415, 0.9743, 0.4253], ["C", "2i", 0.2364, 0.9992, 0.643], ["C", "2i", 0.2914, 0.7984, 0.0455], ["C", "2i", 0.3089, 0.1415, 0.4494], ["C", "2i", 0.3183, 0.1736, 0.6577], ["C", "2i", 0.3544, 0.2433, 0.5665], ["C", "2i", 0.3881, 0.7262, 0.9416], ["H", "2i", 0.0763, 0.4256, 0.2656], ["H", "2i", 0.0538, 0.9141, 0.072], ["H", "2i", 0.1418, 0.3695, 0.0638], ["H", "2i", 0.1176, 0.7567, 0.7614], ["H", "2i", 0.1719, 0.2261, 0.134], ["H", "2i", 0.1189, 0.4923, 0.8636], ["H", "2i", 0.2145, 0.9636, 0.9625], ["H", "2i", 0.2049, 0.7049, 0.0873], ["H", "2i", 0.212, 0.8981, 0.3339], ["H", "2i", 0.2812, 0.5642, 0.7596], ["H", "2i", 0.4244, 0.8941, 0.115], ["H", "2i", 0.4145, 0.3741, 0.5843], ["H", "2i", 0.4905, 0.8234, 0.9082], ["H", "2i", 0.4942, 0.6679, 0.9701], ["O", "2i", 0.0916, 0.6539, 0.3792], ["O", "2i", 0.1865, 0.671, 0.5654], ["O", "2i", 0.1932, 0.9419, 0.7278], ["O", "2i", 0.2228, 0.249, 0.8418], ["O", "2i", 0.336, 0.123, 0.2531], ["O", "2i", 0.3514, 0.3527, 0.3699], ["O", "2i", 0.4715, 0.5917, 0.1936], ["N", "2i", 0.0452, 0.6652, 0.8003], ["N", "2i", 0.1577, 0.7322, 0.4865], ["N", "2i", 0.3341, 0.2101, 0.3513], ["N", "2i", 0.3599, 0.2839, 0.7773]], "relaxed_in": "r²SCAN+rVV10", "starting_structure": "a measured one from the Crystallography Open Database"}, "values": {"filled_shells": {"C 2p": {"electrons_per_atom": 2.7, "centre_eV": -4.76, "lower_mark_eV": -8.8, "upper_mark_eV": -1.6}, "H 1s": {"electrons_per_atom": 0.7, "centre_eV": -5.22, "lower_mark_eV": -10.0, "upper_mark_eV": -2.0}, "O 2p": {"electrons_per_atom": 4.4, "centre_eV": -3.51, "lower_mark_eV": -8.3, "upper_mark_eV": -1.0}, "N 2p": {"electrons_per_atom": 2.3, "centre_eV": -7.64, "lower_mark_eV": -9.5, "upper_mark_eV": -4.6}}, "shares_within_0.3_eV_of_the_valence_band_top_percent": {"C 2p": 54, "O 2p": 43, "N 2p": 2, "the rest": 1}, "shares_within_0.3_eV_of_the_conduction_band_bottom_percent": {"O 2p": 42, "C 2p": 31, "N 2p": 24, "the rest": 3}, "shares_of_the_highest_filled_state_percent": {"C 2p": 57, "O 2p": 40, "N 2p": 2, "the rest": 1}, "shares_of_the_lowest_empty_state_percent": {"O 2p": 39, "C 2p": 36, "N 2p": 22, "the rest": 3}}, "ground_state": {"method": "r²SCAN+rVV10", "program": "our DFT code", "energy_above_hull_meV_per_atom": 456, "magnetic_order": "none"}, "notes_on_the_results": {"notes": ["What a shell has below the lowest energy that is counted, as in the 2s bands of N, O and F, is left out, so its count can be short. That limit may run through a band here, so the marks and centres of H 1s may depend on it.", "The remaining notes are on the crystal's structure and ground state.", "Its volume ends 8% smaller than in the measured structure from which it began. The calculation leaves out thermal and zero-point expansion."]}, "run_times": {"this_property": ["Our DFT code, r²SCAN+rVV10 single point with density of states (72 atoms, 36 k-points, 315-point k-mesh for the density of states): 13 min on 16 vCPUs (Intel Xeon)."]}}